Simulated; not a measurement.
{"formula": "Tl3CdPu2S6", "space_group": "C2/m", "property": "electric field gradients and quadrupole couplings", "method": {"name": "r²SCAN+rVV10", "program": "dft", "known_error": "In our tests on 74 crystals, none a known magnet or with a U, 83 quadrupole couplings lay typically 10% from the measured ones, but small ones can be far off, and in four salts with nearly degenerate d orbitals Fe's Mössbauer splittings were mostly 1.6 to 3 times too large."}, "notes": ["The gradients are for atoms at rest. Vzz is the tensor's principal value of largest size. A coupling is the size of eQVzz/h, for the isotope's tabulated quadrupole moment Q (Stone, IAEA, INDC(NDS)-0833, 2021). A site's number counts its element's sites in the structure's order.", "Spin–orbit coupling is left out, which can move the gradients at and beside Tl and Pu. In our tests it moved some heavy elements' by next to nothing, and Bi's in Bi₂Se₃ by over half.", "We haven't compared a gradient at Tl1 and Tl2 with measurement, so the known error doesn't cover it.", "The remaining notes are on the crystal's structure and ground state.", "A partly filled 5f shell has several states in r²SCAN, and a calculation can end in one that is up to 0.1 eV per atom above the lowest, with another gap and another ranking of the magnetic orders.", "r²SCAN puts the filled 5f levels of plutonium too high and the empty ones too low, so the real gap may be much wider than r²SCAN's.", "The ground state's band edges weren't searched for again with spin–orbit coupling, so its gap with that may be too wide. The ground state's two gaps alone don't show whether spin–orbit coupling has inverted the bands.", "r²SCAN+rVV10 can choose the wrong magnetic order, or give one to a crystal that really has none."], "caution": "Some of these results are doubtful; see the notes after them.", "structure": {"cell": {"a": 6.943, "b": 11.966, "c": 7.765, "beta": 106.98}, "sites": [["Tl", "2a", 0, 0, 0], ["Tl", "4g", 0, 0.3361, 0], ["Cd", "2d", 0, 0.5, 0.5], ["Pu", "4h", 0, 0.1673, 0.5], ["S", "4i", 0.23, 0, 0.6971], ["S", "8j", 0.2367, 0.331, 0.7037]], "relaxed_in": "r²SCAN+rVV10", "starting_structure": "a calculated one from the Alexandria database"}, "values": {"sites": {"Tl1": {"Vzz_1e21_V_per_m2": -7.49, "asymmetry": 0.07}, "Tl2": {"Vzz_1e21_V_per_m2": -7.44, "asymmetry": 0.08}, "Cd": {"Vzz_1e21_V_per_m2": -1.76, "asymmetry": 0.97}, "Pu": {"Vzz_1e21_V_per_m2": null}, "S1": {"Vzz_1e21_V_per_m2": 3.58, "asymmetry": 0.46, "isotope": "33S", "quadrupole_coupling_size_MHz": 6.01, "highest_NQR_line_MHz": 3.11}, "S2": {"Vzz_1e21_V_per_m2": 3.44, "asymmetry": 0.63, "isotope": "33S", "quadrupole_coupling_size_MHz": 5.77, "highest_NQR_line_MHz": 3.07}}}, "ground_state": {"method": "r²SCAN+rVV10", "program": "dft", "energy_above_hull_meV_per_atom": 22, "magnetic_order": "antiferromagnetic"}, "notes_on_the_results": {"notes": ["In 10²¹ V/m², Vzz comes out as +13.1 (asymmetry 0.82) at Pu. That isn't given as a value, since the f shell may be partly filled, and this calculation can't be relied on for which of its orbitals are filled.", "By Löwdin's projections, S1's p orbital along the axis of Vzz holds 1.55 electrons, and the two across it 1.54 each on average; S2's p orbital along the axis of Vzz holds 1.55 electrons, and the two across it 1.55 each on average. These counts move charge from anions to cations, so they compare only between sites with like neighbours, and to about 0.03 electron. In our tests an imbalance of under 0.2 electron followed the gradient poorly.", "The gradients are those of the magnetic state, whose order, uneven filling of the orbitals or slight distortion can give a site a gradient or an asymmetry that the structure's symmetry forbids. Where it makes a site's atoms differ, the largest is given. Vzz runs from ±3.23 to 3.44 at S2. An NQR line leaves out the hyperfine field of that order, which would split it.", "Where the asymmetry is near 1, Vzz's sign and axis say little.", "The remaining notes are on the crystal's structure and ground state.", "The ground state's moments on plutonium are the spins alone, without the orbital moments that spin–orbit coupling brings. The real moments on plutonium, and their order, may be quite different, or they may vanish.", "In its magnetic order, a distortion shifts atoms by up to 0.04 Å, which is averaged out in the structure that is given."]}, "run_times": {"this_property": ["r²SCAN+rVV10 single point with electric field gradients (48 atoms, 80 k-points, spin-polarised): 9.7 min on 16 vCPUs (Intel Xeon).", "r²SCAN+rVV10 single point (48 atoms, 80 k-points, spin-polarised): 15 min on 16 vCPUs (Intel Xeon).", "Together these used 6.5 vCPU-hours."]}}